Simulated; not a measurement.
{"formula": "CaScMgIn", "space_group": "F-43m", "property": "relaxed structure and formation energy", "method": {"name": "r²SCAN", "program": "dft", "known_error": "On alloys and other crystals with few anions or none in our tests, it missed measured formation enthalpies by 0.05 eV per atom and volumes by 1.5% on average. Its competing phases and elements may have used any of our builds. Put on one zero, their energies agreed within 0.13 meV per atom in nine of ten, but about one magnetic run in fifty ended in another state."}, "notes": ["A learned potential took the relaxation's first steps, and DFT finished it. No distortion of lower symmetry was looked for, except any that an order of spins or orbitals brings, so the crystal may be unstable against one.", "The hull is built from a list of measured and predicted phases of these elements, in the same method. Most of those were relaxed by a learned potential and then loosely by DFT, which in a few left the potential's cell as it was.", "In our tests the cohesive energies of 22 transition metals missed by 0.4 eV per atom on average, and a compound carries its elements' errors in proportion.", "The states at the Fermi level are averaged over about 0.1 eV.", "Our list of phases has no other structure of this formula, so none was compared."], "structure": {"cell": {"a": 7.397}, "sites": [["Ca", "4a", 0, 0, 0], ["Sc", "4b", 0.5, 0.5, 0.5], ["Mg", "4c", 0.25, 0.25, 0.25], ["In", "4d", 0.75, 0.75, 0.75]], "relaxed_in": "r²SCAN", "before_relaxation": {"source": "a calculated one from the Alexandria database", "space_group": "F-43m", "cell": {"a": 7.41}, "sites": [["Ca", "4a", 0, 0, 0], ["Sc", "4b", 0.5, 0.5, 0.5], ["Mg", "4c", 0.25, 0.25, 0.25], ["In", "4d", 0.75, 0.75, 0.75]]}}, "values": {"formation_energy_eV_per_atom": -0.308, "energy_above_hull_meV_per_atom": 73, "cohesive_energy_eV_per_atom": 2.86, "band_gap_eV": 0.0, "states_at_fermi_level_per_eV_per_atom": 0.52, "unenhanced_sommerfeld_coefficient_mJ_per_K2_per_mol_of_atoms": 1.22, "density_g_per_cm3": 3.68, "volume_Å3_per_atom": 25.29, "magnetic_order": "none", "dimensions_of_bonding": 3, "is_polar": false, "nearest_neighbours_Å": {"Ca–Mg": 3.2, "Sc–In": 3.2, "Sc–Mg": 3.2}, "neighbours": {"Ca": "4 Mg at 3.20 Å, 4 In at 3.20 Å and 6 Sc at 3.70 Å", "Sc": "4 In at 3.20 Å, 4 Mg at 3.20 Å and 6 Ca at 3.70 Å", "Mg": "4 Sc at 3.20 Å, 4 Ca at 3.20 Å and 6 In at 3.70 Å", "In": "4 Sc at 3.20 Å, 4 Ca at 3.20 Å and 6 Mg at 3.70 Å"}, "lowest_mixture_of_other_formulas": [{"formula": "Ca2Mg3In", "space_group": "P6_3/mmc", "share_of_atoms": 0.5, "formation_energy_eV_per_atom": -0.287, "structure_is_from": "our own calculations"}, {"formula": "Sc2In", "space_group": "P6_3/mmc", "share_of_atoms": 0.375, "formation_energy_eV_per_atom": -0.477, "structure_is_from": "the Materials Project"}, {"formula": "Ca2In", "space_group": "Pnma", "share_of_atoms": 0.125, "formation_energy_eV_per_atom": -0.468, "structure_is_from": "the Materials Project"}], "energy_above_that_mixture_meV_per_atom": 73}, "notes_on_the_results": {"notes": ["The formation energy is relative to fcc Ca, hcp Sc (ferromagnetic in r²SCAN, unlike the real metal; the moments lower that metal by about 40 meV per Sc atom), hcp Mg and tetragonal In.", "No lower state came from starting with parallel or opposed spins."]}, "run_times": {"relaxation_and_ground_state": ["The learned potential PET-MAD, first guess at the structure, which DFT may not use (4 atoms): 13 s on 4 vCPUs (AMD EPYC).", "r²SCAN single point, 8 runs: from 5 s (4 atoms, 7×7×7 k-mesh, light settings) to 15 s (8 atoms, 256 k-points, spin-polarised, light settings) on 4 vCPUs, summing to 65 s.", "r²SCAN relaxation, 2 runs (4 atoms, 3 steps): 7 s (7×7×7 k-mesh) and 16 s (13×13×13 k-mesh) on 4 vCPUs (AMD EPYC).", "r²SCAN single point with band energies (4 atoms, 432 k-points, bands at 83 k-points): 12 s on 4 vCPUs (AMD EPYC).", "Together these used 7.5 vCPU-minutes."]}}